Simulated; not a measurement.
{"film": "amorphous In–Ga–Zn oxide (In:Ga:Zn = 4:2:3)", "defect": "an added O₂ molecule", "series": "O₂ molecules in amorphous In–Ga–Zn oxide (In:Ga:Zn = 4:2:3), from site to site", "method": "Plane-wave PAW DFT in our DFT code, at the one k-point (¼, ¼, ¼) and at the film's own fixed lattice. r²SCAN found the structures, with the middle of a smooth cutoff at 330 eV in the searches and then at 540 eV. HSE06, DD-PBE0 and HISS are single points at those structures, at 510 eV. DD-PBE0 has 1/ε∞ = 0.267 of exact exchange, by the film's calculated ε∞, and HISS is a double range-separated hybrid. An even number of electrons was relaxed without spin, and then tested for a lower magnetic state in r²SCAN, but not in the hybrids. \"HSE06, relaxed\" is no single point, but has each structure converged again in HSE06. At each charge DFT relaxed starting structures about the site. Where a first round of those gave a form of the wanted sort, with an even number of electrons, a learned potential proposed more. The lowest form of that sort was taken, which needn't be the lowest in the cell. Where hops were searched, it then settled, step by step, into any lower minimum that it reaches with its charge kept, either over less than 0.2 eV or, if that minimum is no hop away, by a way no higher than its lowest hop. The film wasn't annealed about it. The two added O stay bonded: as a molecule at 0, a superoxide at −1 and a peroxide at −2. Unlike other even forms, the molecule was relaxed with spin, as a triplet, and has to keep at least 1.4 of its spin of 2 on its own atoms. Two separate added O may lie lower, and so may the charge −4, as two oxide ions. The first starts lay within about 3.5 Å of the chosen O, and were followed wherever they relaxed to. No dispersion correction was added, which would lower a molecule's energy in the film. Its turning and rattling are treated as harmonic vibrations, which is crude in a wide void. A formation energy has the Fermi level at the same method's conduction edge, counts O from ½O₂ at rest, and has Kumagai and Oba's correction for a charge's images. A level (q/q′) is the Fermi level at which those charges' lowest forms tie. Unless they say otherwise, levels are counted from the same method's conduction edge in the perfect cell, with its atoms at rest, so a positive one is in the band. The valence edge is that cell's highest filled level, and a level under it means that the holes would rather be in the band. Two charges' forms may lie at different places, and what is calculated from both then includes the energy of that move. The edges are from a 2×2×2 mesh through Γ. Electrons that spread over more than a quarter of the atoms are the band's, and give no value. Atoms' charges and spins, lengths and harmonic wavenumbers are r²SCAN's, the last with all but the defect's own atoms held. A free energy adds the ideal gases, those atoms' modes and an O₂'s spin states, less the chosen O's three modes for each O of the film that those atoms include or replace, and no other change in the film's vibrations or edges. To see whether the glass itself had relaxed, each of r²SCAN's forms was undone and relaxed, which can miss a gain. A form one hop away wasn't, and may include one. It's the end of a hop that was recorded, and others may end lower. In, Ga and Zn count as bonded to O, F or N within 2.65, 2.35 and 2.5 Å, and to Cl within 0.35 more. Two anions are bonded within 2.1 Å, or 2.3 with Cl. A metal's count of O leaves out an added O₂. Its bond to O is broken or made if it passes that length by 0.15 Å on both sides. Coordinates are in Å from the middle of the defect's anions, or from the O that has most of a lone hole, as are a form's distances to the chosen site and to other forms. The film's change leaves out any atom that is added or taken out, with its bonds.", "film's_making": "The film is modelled by 6 cubic, periodic and stoichiometric cells of 168 atoms, with no surface and no hydrogen of their own. A learned potential cooled each from a melt, at 10 K/ps from 1,900 to 700 K, at no pressure. 2 more of this film's cells were dropped for beginning to crystallise. r²SCAN relaxed the cells to zero pressure, though a cube keeps a shear stress of about 1 GPa, and aged them: it put a vacancy (neutral, and +2) or a proton at each O, or a hydride beside each metal atom, relaxed, undid that and relaxed again, and kept any form that was over 0.04 eV lower with no O–O or metal–metal bond. A wider search can still find lower ones. A sputtered or ALD film isn't made so, and its structure may differ.", "known_errors": "At 30 sites of ten such defects in three compositions, r²SCAN's search was repeated with up to twice the starts and other random shakes. Of their 55 forms, 51 kept their energy within 0.05 eV. The other four differed by 0.3 to 0.5 eV (20 to 35% of r²SCAN's mean gap), two each way, so a search can miss a lower form. In cells four times as large, relaxed again in r²SCAN at the lower cutoff and with no new search, 55 formation energies moved by 0.13 eV, and 39 levels by 0.12 (root mean squares; both about 9% of that gap). Those of charged added O, of two holes and of two trapped electrons moved by up to 0.5. At the same structures, 16 r²SCAN levels differed in VASP by 0.04 eV, and 47 formation energies by 0.08 (root mean squares; 3 and 6% of that gap). From each method's conduction edge, 27 two-electron levels of added O, and of N, F or Cl in an O's place, lay on average 0.60 eV higher in r²SCAN than in the RPA with G₀W₀'s edge, and 0.42 higher in HSE06 (20 and 14% of G₀W₀'s gap). DD-PBE0's and HISS's differed from the RPA's by 2 and 4% of it (root mean squares).", "lab_check": "No energy or level of this defect in an amorphous film was compared with a measurement, so those and their trends with composition are unchecked. We found no sound measured energy of a peroxide of In, Ga or Zn. In crystals, the enthalpies of making Li₂O₂, SrO₂ and BaO₂ from their metals' oxides and O₂ were compared with measured ones, at 298 K and with r²SCAN's harmonic modes. HSE06's were too high by 0.29 eV for each added O (a root mean square; 49% of their size), which misses our bar of 0.2 eV, DD-PBE0's by 49%, HISS's by 41% and r²SCAN's by 27%. HSE06's changes between metals were off by 17% of the measured changes, within our bar of 50%. HSE06's gap of amorphous InGaZnO₄ is 21% under measured ones, and DD-PBE0's and HISS's are 8 to 9% over.", "cell": {"atoms": "In32 Ga16 Zn24 O96", "side_Å": 13.0, "film's_density_g/cm³": 6.04}, "site": "cell 3, site 128, an O that was chosen beside its cell's widest void", "cell's_gap_eV": {"r²SCAN": 1.14, "HSE06": 2.24, "DD-PBE0": 3.1, "HISS": 3.12, "HSE06, relaxed": 2.34}, "calculated_static_permittivity_in_the_correction": 13.1, "charges": [{"charge": "0", "starting_structures": "28, of which 3 shared their charge with a band, or had another spin on the molecule", "it_is": "a triplet O₂ molecule", "bonds": ["O–O at 1.215 Å"], "its_anions": [{"atom": "O", "its_metals_(and_how_many_O_each_has)": "none", "Bader_charge_e": -0.01, "spin": 0.96}, {"atom": "O", "its_metals_(and_how_many_O_each_has)": "In at 2.58 Å (4 O)", "Bader_charge_e": -0.16, "spin": 0.79}], "from_the_chosen_site_Å": 2.51, "film's_change": {"furthest_move": "Zn by 0.52 Å", "move_over_0.5_Å": "1 Zn", "bonds_made": "1 Zn–O"}, "atoms_within_3.5_Å_xyz": "O 0.11 -0.55 0.24; O -0.11 0.55 -0.24; O -2.40 -0.84 0.36; Ga -2.32 0.09 -1.20; O 2.26 0.89 1.03; O -0.74 0.17 2.68; O -1.19 -0.41 -2.53; In 2.12 1.62 -1.00; O 2.22 -2.00 -0.29; In 0.68 1.63 2.44; O 1.80 0.34 -2.50; O 0.67 3.06 -0.83; O -0.11 -2.91 1.52; Ga 0.85 -3.17 -0.16; O -0.74 -3.03 -1.15; In 2.77 -1.08 1.57; O -2.49 2.00 -1.17", "its_own_atoms'_wavenumbers_cm⁻¹": [1484, 262, 223, 173, 162, 125], "formation_energy_eV": {"r²SCAN": 0.93, "HSE06": 1.44, "DD-PBE0": 1.42, "HISS": 1.41, "HSE06, relaxed": 1.41}, "to_add_for_a_free_energy_eV": {"against": "0.2 bar of O₂", "100 °C": 0.66, "250 °C": 0.9}}, {"charge": "−1", "starting_structures": "14, of which 1 shared their charge with a band, or had another spin on the molecule", "it_is": "a superoxide ion", "bonds": ["O–O at 1.335 Å"], "its_anions": [{"atom": "O", "its_metals_(and_how_many_O_each_has)": "Ga at 2.25 Å (4 O), In at 2.43 Å (4 O)", "Bader_charge_e": -0.37, "spin": 0.47}, {"atom": "O", "its_metals_(and_how_many_O_each_has)": "In at 2.22 Å (4 O), In at 2.32 Å (5 O)", "Bader_charge_e": -0.5, "spin": 0.35}], "from_the_chosen_site_Å": 2.75, "film's_change": {"furthest_move": "O by 1.88 Å", "move_over_0.5_Å": "2 O", "bonds_broken": "2 In–O", "bonds_made": "1 In–O and 2 Zn–O"}, "its_own_atoms'_wavenumbers_cm⁻¹": [1088, 478, 333, 249, 225, 188], "formation_energy_eV": {"r²SCAN": 0.3, "HSE06": 0.56, "DD-PBE0": 0.17, "HISS": 0.04, "HSE06, relaxed": 0.5}, "of_which_the_images'_correction_in_r²SCAN_eV": 0.08, "to_add_for_a_free_energy_eV": {"against": "0.2 bar of O₂", "100 °C": 0.72}}, {"charge": "−2", "starting_structures": "40", "it_is": "a peroxide ion", "bonds": ["O–O at 1.488 Å"], "its_anions": [{"atom": "O", "its_metals_(and_how_many_O_each_has)": "Ga at 2.12 Å (4 O), In at 2.23 Å (4 O)", "Bader_charge_e": -0.68}, {"atom": "O", "its_metals_(and_how_many_O_each_has)": "In at 2.13 Å (4 O), In at 2.22 Å (5 O)", "Bader_charge_e": -0.76}], "from_the_chosen_site_Å": 2.74, "film's_change": {"furthest_move": "O by 1.93 Å", "move_over_0.5_Å": "2 O", "bonds_broken": "2 In–O", "bonds_made": "1 In–O and 2 Zn–O"}, "its_own_atoms'_wavenumbers_cm⁻¹": [852, 531, 455, 278, 245, 210], "highest_filled_Kohn–Sham_level,_where_it's_over_the_valence_edge_and_lies_at_the_defect,_from_the_conduction_edge_eV": {"r²SCAN": -0.62, "HSE06": -1.74, "DD-PBE0": -2.61, "HSE06, relaxed": -1.64}, "formation_energy_eV": {"r²SCAN": -0.15, "HSE06": -0.11, "DD-PBE0": -0.87, "HISS": -1.06, "HSE06, relaxed": -0.18}, "of_which_the_images'_correction_in_r²SCAN_eV": 0.37, "to_add_for_a_free_energy_eV": {"against": "0.2 bar of O₂", "100 °C": 0.76}}], "between_the_charges'_forms_in_r²SCAN_Å": {"0 and −1": 1.5, "0 and −2": 1.7, "−1 and −2": 0.2}, "levels_from_the_conduction_edge_eV": {"(0/−2)": {"r²SCAN": -0.54, "HSE06": -0.77, "DD-PBE0": -1.14, "HISS": -1.24, "HSE06, relaxed": -0.79}, "(0/−1)": {"r²SCAN": -0.63, "HSE06": -0.88, "DD-PBE0": -1.25, "HISS": -1.37, "HSE06, relaxed": -0.91}, "(−1/−2)": {"r²SCAN": -0.45, "HSE06": -0.67, "DD-PBE0": -1.04, "HISS": -1.1, "HSE06, relaxed": -0.68}}, "correlation_energy_U,_the_second_electron's_level_less_the_first's_eV": {"r²SCAN": 0.18, "HSE06": 0.21, "DD-PBE0": 0.21, "HISS": 0.27, "HSE06, relaxed": 0.24}, "stablest_of_these_charges_at_the_conduction_edge,_before_any_hop": {"r²SCAN": "−2", "HSE06": "−2", "DD-PBE0": "−2", "HISS": "−2", "HSE06, relaxed": "−2"}, "those_methods_agree_on_it": true, "note_on_the_runs": "A run of rough relaxations has up to four, with the time of all and the steps of the longest.", "run_times": ["rough r²SCAN relaxations of a search, in our DFT code, 8 runs (168 to 170 atoms): 65 to 6,297 s each on 8 vCPUs (AMD EPYC, Intel Xeon).", "rough r²SCAN relaxations of a search, in our DFT code, 29 runs (168 to 170 atoms): 76 to 3,214 s each on 4 vCPUs (AMD EPYC, Intel Xeon).", "relaxations with a learned potential, and not DFT, 2 runs (170 atoms): 7 to 11 s each on one shared H100.", "r²SCAN relaxation and single point, in our DFT code (170 atoms): 341 s on 16 vCPUs (AMD EPYC).", "single points in HSE06, DD-PBE0, HISS, with the search for lower states, in our DFT code, 3 runs (170 atoms): 50 to 221 s each on one H100.", "HSE06 relaxation and single point, in our DFT code, 3 runs (170 atoms): 27 to 77 s each on one H100.", "r²SCAN force constants by finite differences, in our DFT code, 4 runs (168 to 170 atoms): 261 to 1,595 s each on 8 vCPUs (Intel Xeon).", "r²SCAN relaxation and single point, in our DFT code, 6 runs (168 to 170 atoms): 205 to 608 s each on 8 vCPUs (AMD EPYC, Intel Xeon).", "the molecule O₂ in each method, in our DFT code (2 atoms): 291 s on 8 vCPUs (AMD EPYC).", "single points in HSE06, DD-PBE0, HISS, with the search for lower states, in our DFT code (168 atoms): 39 s on one H200.", "HSE06 relaxation and single point, in our DFT code (168 atoms): 22 s on one H200.", "single points in r²SCAN, HSE06, DD-PBE0, HISS, with the search for lower states, in our DFT code (168 atoms): 120 s on one H200.", "single points in HSE06, with the search for lower states, in our DFT code (168 atoms): 36 s on one H200."]}